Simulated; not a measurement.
{"formula": "Co21GaTiB6", "space_group": "Fm-3m", "property": "random alloy", "of": {"alloy": "Co21(Ga1-xTix)2B6", "x": 0.5}, "method": {"name": "r²SCAN on a special quasirandom cell of 116 atoms, at 0 K and without the entropy of mixing", "program": "The DFT code, and icet 4.0 for the arrangement", "known_error": "We have no test on such alloys, and in our tests on eight alloys of two metals, the mixing energy missed the measured or fitted one by 17 meV per atom on average, and by 48 in Cu–Au."}, "notes": ["In our tests two codes' mixing energies differed by up to 1.3 meV per atom, which here would be 0.08 eV in the interaction parameter.", "In our tests on metals, r²SCAN made strong magnets' moments 14% too large on average, and gave moments to many that have no magnetic order, which can also shift a mixing energy.", "The cell holds only 4 Ga atoms, so it is a rough stand-in for a random alloy.", "The distances are means over each shared site's 4 nearest atoms.", "r²SCAN puts the magnetic metals Cr, Fe and Co too low in energy beside many of their compounds, so one that has been made can seem unstable, most of all where that element is among its competing phases. In our tests, the formation energies of CoSb, Co₂P, Zr₂Co, HfCo₂, FeGe, FeSi and Cr₃Si lay about 0.1 to 0.2 eV per atom above measured ones, but those of Pt's alloys with Cr or Fe (CrPt₃, FePt, FePt₃ and Fe₃Pt) lay about as far below."], "caution": "Some of these results are doubtful; see the notes after them.", "structure": {"cell": {"a": 10.407}, "sites": [["Co", "4a", 0, 0, 0], ["Co", "32f", 0.3821, 0.3821, 0.3821], ["Co", "48h", 0, 0.171, 0.171], [{"Ga": 0.5, "Ti": 0.5}, "8c", 0.25, 0.25, 0.25], ["B", "24e", 0.2763, 0, 0]], "relaxed_in": "r²SCAN", "starting_structure": "one between the relaxed Co21Ga2B6 and Ti2Co21B6, both begun in the structure of Co21Ga2B6, which is a calculated one from the Materials Project"}, "values": {"mixing_energy_meV_per_atom": -0.6, "interaction_parameter_eV_per_shared_site": -0.034, "formation_energy_eV_per_atom": -0.166, "net_spin_moment_μB_per_atom": 0.9, "mean_sizes_of_spin_moments_in_atomic_spheres_μB": {"Co": 1.38, "Ti": 0.39, "B": 0.09}, "density_g_per_cm3": 8.37, "volume_Å3_per_atom": 9.72, "volume_above_vegards_law_percent": 0.0, "mean_nearest_neighbour_distances_Å": {"Co–Ga": 2.38, "Co–Ti": 2.39}}, "ground_state": {"method": "r²SCAN", "program": "dft", "energy_above_hull_meV_per_atom": 41}, "notes_on_the_results": {"notes": ["Those differ slightly, which adds to the error of any difference between the runs, and can by itself fail a check.", "Among measured and predicted phases the hull is of Co, CoB (Pnma), TiB2 (P6/mmm) and CoGa (Pm-3m), and lies 42 meV per atom below the end members in this structure, from which the mixing energy is taken.", "The mixing energy takes the end members on the cell's own k-points, and would be −0.7 meV per atom with them on their usual meshes. In our tests on small cells of metals, the k-points left errors of up to 4 meV per atom in the mixing energy.", "The cell's spins were started in the ferromagnetic order that was found for Ti2Co21B6, but any on Ga as they lie in Co21Ga2B6. No other start was tried, so a lower state may exist, and a real alloy's spins may be disordered. The mixing energy is taken from each end member's own lowest state, which for Co21Ga2B6 is ferromagnetic.", "Of its spins, 4 of the 4 on Ti ended against the net moment, and none had turned over.", "The structure is the supercell's average, in Co21Ga2B6's symmetry, and the atoms lie up to 0.02 Å from its sites. A learned potential took the relaxation's first steps, and DFT finished it.", "The formation energy is relative to ferromagnetic fcc Co (lower in r²SCAN than its usual form), α-Ga, ω-Ti (lower in r²SCAN than its usual form) and α-rhombohedral B."]}, "run_times": {"this_property": ["r²SCAN single point, 9 runs: from 13 s (29 atoms, 3×3×3 k-mesh, spin-polarised) to 3.9 min (29 atoms, 6×6×6 k-mesh, spin-polarised, light settings) on 4 vCPUs, summing to 14 min.", "r²SCAN relaxation, 4 runs (29 atoms, 5×5×5 k-mesh, spin-polarised): from 15 s to 45 s (both of those: 7 steps) on 16 vCPUs (AMD EPYC), summing to 1.8 min.", "r²SCAN single point, with its SCF unconverged, 5 runs (29 atoms, 6×6×6 k-mesh, spin-polarised, light settings): 5.1 to 46 min each on 4 vCPUs, summing to 88 min.", "r²SCAN single point, with its SCF unconverged (29 atoms, 6×6×6 k-mesh, spin-polarised, light settings): 12 min on 16 vCPUs (AMD EPYC).", "r²SCAN single point, 3 runs (29 atoms, 6×6×6 k-mesh, spin-polarised, light settings): 69 s to 3.2 min each on 16 vCPUs, summing to 7.2 min.", "r²SCAN single point, 2 runs (29 atoms, 6×6×6 k-mesh, spin-polarised, light settings): 2.9 to 4.5 min each on 32 vCPUs.", "r²SCAN single point, 2 runs (29 atoms, 6×6×6 k-mesh, spin-polarised, light settings): 2.0 to 6.6 min each on one H100 GPU.", "r²SCAN single point (29 atoms, 3×3×3 k-mesh, spin-polarised): 76 s on 4 vCPUs (Intel Xeon).", "r²SCAN single point with band energies (29 atoms, 7×7×7 k-mesh, bands at 47 k-points, spin-polarised): 80 s on 4 vCPUs (AMD EPYC 9R45).", "The learned potential PET-OMat, first guess at the structure, which DFT may not use (29 atoms): 11 s on 4 vCPUs (AMD EPYC).", "r²SCAN relaxation, 3 runs (spin-polarised): from 35 s (29 atoms, 5×5×5 k-mesh, 7 steps) to 43 min (116 atoms, 45 k-points, 6 steps) on 16 vCPUs (Intel Xeon), summing to 44 min.", "r²SCAN single point (29 atoms, 6×6×6 k-mesh, light settings): 22 s on 4 vCPUs (Intel Xeon).", "r²SCAN single point, 14 runs (spin-polarised): from 7 s to 2.8 min (both of those: 29 atoms, 6×6×6 k-mesh, light settings) on 16 vCPUs, summing to 13 min.", "r²SCAN single point (116 atoms, 100 k-points, spin-polarised): 14 min on 32 vCPUs (AMD EPYC).", "r²SCAN single point with band energies (29 atoms, 7×7×7 k-mesh, bands at 47 k-points, spin-polarised): 49 s on 16 vCPUs (Intel Xeon).", "The learned potential PET-OMat, relaxations of the shaken end members, with the choice of their supercell (116 atoms): 43 s on 4 vCPUs (AMD EPYC).", "icet and the learned potential PET-OMat, search for a special quasirandom structure, and its relaxation to start DFT from (116 atoms): 29 s on 4 vCPUs (AMD EPYC).", "Together these used 39 vCPU-hours and 8.6 min of an H100.", "Its runs, timed or not, include those on its pure end members."]}}